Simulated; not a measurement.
{"formula": "YPd2P2", "space_group": "I4/mmm", "property": "plasma frequency and Fermi velocity", "method": {"name": "r²SCAN", "program": "The DFT code and BoltzTraP2 26.3.1", "known_error": "In our tests on 28 metals, its plasma frequencies missed the measured ones by 13% in the median and were mostly too high, most of all in the magnets Fe and FeSn, at 1.7 and 2.6 times the measured."}, "notes": ["BoltzTraP2 interpolated the bands from 264 irreducible k-points. The sums over the Fermi surface are at 300 K, without spin–orbit coupling. The plasma frequency is Drude's, unscreened. All electrons are taken to have one mean free path λ, which isn't calculated. Correlations that make electrons heavier are left out."], "structure": {"cell": {"a": 4.082, "c": 9.871}, "sites": [["Y", "2a", 0, 0, 0], ["Pd", "4d", 0, 0.5, 0.25], ["P", "4e", 0, 0, 0.3891]], "relaxed_in": "r²SCAN", "starting_structure": "a calculated one from the Materials Project"}, "values": {"plasma_frequency_eV": 4.48, "rms_fermi_velocity_1e5_m_per_s": 7.31, "resistivity_times_mean_free_path_1e-16_ohm_m2": 18.1, "lowest_plasma_frequency_eV": 4.27, "highest_plasma_frequency_eV": 4.87, "resistivity_times_mean_free_path_along_best_axis_1e-16_ohm_m2": 16.3, "resistivity_times_mean_free_path_along_worst_axis_1e-16_ohm_m2": 19.1}, "ground_state": {"method": "r²SCAN", "program": "dft", "energy_above_hull_meV_per_atom": 46, "magnetic_order": "none"}, "notes_on_the_results": {"notes": ["The plasma frequency is 4.27 eV in the ab plane and 4.87 along c, with a root mean square of 4.48. On their own k-mesh, these sums have 0.24 states per eV and atom at the Fermi level.", "The resistivity times λ is 19.1 × 10⁻¹⁶ Ω m² in the ab plane and 16.3 along c, with a harmonic mean of 18.1."]}, "run_times": {"this_property": ["r²SCAN single point with band energies, 3 runs (5 atoms, 512 k-points): from 8 s (bands at 89 k-points) to 17 s (bands at 320 k-points) on 4 vCPUs (AMD EPYC), summing to 38 s.", "BoltzTraP2, band interpolation and Boltzmann transport, 2 runs (5 atoms, 3 bands): 8 s (264 irreducible k-points) and 9 s (89 irreducible k-points) on 4 vCPUs (Intel Xeon).", "Together these used 3.7 vCPU-minutes."]}}